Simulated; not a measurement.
{"formula": "Sr2AlO3Cl", "space_group": "P4/nmm", "property": "relaxed structure and formation energy", "method": {"name": "r²SCAN", "program": "dft", "known_error": "On layered and molecular crystals in our tests, it missed measured formation enthalpies by 0.09 eV per atom on average, and without dispersion forces made volumes 4% too large. Its competing phases and elements may have used any of our builds. Put on one zero, their energies agreed within 0.13 meV per atom in nine of ten, but about one magnetic run in fifty ended in another state."}, "notes": ["A learned potential took the relaxation's first steps, and DFT finished it. No distortion of lower symmetry was looked for, except any that an order of spins or orbitals brings, so the crystal may be unstable against one.", "The hull is built from a list of measured and predicted phases of these elements, in the same method. Most of those were relaxed by a learned potential and then loosely by DFT, which in a few left the potential's cell as it was.", "A label such as Sr1 counts that element's sites, in the structure's order.", "The formation energy is relative to fcc Sr (ferromagnetic in r²SCAN, unlike the real metal; the moments lower that metal by about 8 meV per Sr atom), fcc Al, O₂ molecules and Cl₂ molecules.", "Our list of phases has no other structure of this formula, so none was compared.", "The gap in r²SCAN is typically 20 to 30% too narrow, by our tests."], "values": {"formation_energy_eV_per_atom": -3.142, "energy_above_hull_meV_per_atom": 31, "cohesive_energy_eV_per_atom": 5.57, "band_gap_eV": 4.34, "gap_is_direct": false, "least_direct_gap_eV": 5.12, "density_g_per_cm3": 4.47, "volume_Å3_per_atom": 15.17, "magnetic_order": "none", "dimensions_of_bonding": 2, "is_polar": false, "nearest_neighbours_Å": {"Al–O": 1.8, "Sr–O": 2.49, "Sr–Cl": 2.95}, "neighbours": {"Sr1": "9 O (1 at 2.49, 4 at 2.69 and 4 at 2.72 Å)", "Sr2": "4 O at 2.52 Å, 5 Cl (4 at 2.95 and 1 at 3.65 Å), 4 Al at 3.35 Å and 1 Sr at 3.61 Å", "Al": "5 O (1 at 1.80 and 4 at 1.93 Å) [AlO₅ square pyramid]", "O1": "1 Al at 1.80 Å and 5 Sr (1 at 2.49 and 4 at 2.69 Å)", "O2": "2 Al at 1.93 Å (160° apart) and 4 Sr (2 at 2.52 and 2 at 2.72 Å)", "Cl": "5 Sr (4 at 2.95 and 1 at 3.65 Å)"}, "shortest_distances_of_other_pairs_Å": {"Sr–Al": 3.12, "Al–Al": 3.79}, "lowest_mixture_of_other_formulas": [{"formula": "Sr3Al2O5Cl2", "space_group": "P2_12_12_1", "share_of_atoms": 0.857, "formation_energy_eV_per_atom": -3.206, "structure_is_from": "the Materials Project"}, {"formula": "SrO", "space_group": "Fm-3m", "share_of_atoms": 0.143, "formation_energy_eV_per_atom": -2.976, "structure_is_from": "the Materials Project"}], "energy_above_that_mixture_meV_per_atom": 31}, "structure": {"origin_choice": 2, "cell": {"a": 3.79, "c": 14.785}, "sites": [["Sr", "2c", 0.25, 0.25, 0.0909], ["Sr", "2c", 0.25, 0.25, 0.3348], ["Al", "2c", 0.25, 0.25, 0.8007], ["O", "2c", 0.25, 0.25, 0.9224], ["O", "4f", 0.75, 0.25, 0.2224], ["Cl", "2c", 0.25, 0.25, 0.5815]], "relaxed_in": "r²SCAN", "before_relaxation": {"source": "a calculated one from the Open Quantum Materials Database", "space_group": "P4/nmm", "origin_choice": 2, "cell": {"a": 3.823, "c": 14.39}, "sites": [["Sr", "2c", 0.25, 0.25, 0.0933], ["Sr", "2c", 0.25, 0.25, 0.3438], ["Al", "2c", 0.25, 0.25, 0.7947], ["O", "2c", 0.25, 0.25, 0.9205], ["O", "4f", 0.75, 0.25, 0.2289], ["Cl", "2c", 0.25, 0.25, 0.5743]]}}, "notes_on_the_results": {"notes": ["Through its 9 O, Sr1 shares faces with 5 Sr and 4 Al, edges with 4 Sr, and corners with 8 Sr and 1 Al. Through its 4 O and 5 Cl, Sr2 shares faces with 5 Sr, edges with 4 Sr and 4 Al, and corners with 8 Sr. Through its 5 O, Al shares faces with 4 Sr, edges with 4 Sr, and corners with 1 Sr and 4 Al (Al–O–Al 160°).", "The strongest bonds, judged by their lengths, form layers, and the shortest contact between those is Cl–Cl at 3.61 Å.", "No moments survive from a start with parallel spins.", "The band gap is indirect, from A to Γ. The least direct gap lies at Γ."]}, "run_times": {"relaxation_and_ground_state": ["The learned potential PET-MAD, first guess at the structure, which DFT may not use (14 atoms): 14 s on 4 vCPUs (Intel Xeon).", "r²SCAN single point (14 atoms, 50 k-points, spin-polarised): 8 s on 4 vCPUs (Intel Xeon).", "r²SCAN relaxation (14 atoms, 50 k-points, 6 steps): 9 s on 4 vCPUs (Intel Xeon).", "r²SCAN relaxation (14 atoms, 196 k-points, 2 steps): 7 s on 16 vCPUs (Intel Xeon).", "r²SCAN single point with band energies, 2 runs (14 atoms, 50 k-points): 5 s (bands at 6 k-points) and 9 s (bands at 41 k-points) on 4 vCPUs (Intel Xeon).", "Together these used 4.9 vCPU-minutes."]}}